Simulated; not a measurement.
{"step": "RuCl4* → RuCl3* + Cl*", "face": "RuAl(110)", "about": "Part of a network of reactions for the thermal atomic layer deposition of RuAl on itself. The slab was cut from the crystal at rev-vdW-DF2's lattice (a = 2.993 Å), and is 6.3 Å thick, with its lowest 50% of atoms held and Al and Ru outermost. In rev-vdW-DF2 its surface energy is 42% above that of the lowest face that was tried, (100), at chemical potentials midway between those of the film's equilibria with its two neighbouring solids. In rev-vdW-DF2's tests of this slab with Cl, CO and an adatom, a finer k-mesh than the energies' moved an energy of adsorption by up to 0.007 eV (0.4%), a wider cell (where the site was the same) by 0.01 eV (0.6%), and more held layers by 0.05 eV (2.7%), where the percentages are of those energies' mean size. The clean slab has no moment in rev-vdW-DF2, but r²SCAN+rVV10 has a magnetic state that is 1 meV an atom lower, which isn't used.", "method": "Plane-wave PAW DFT in our DFT code. rev-vdW-DF2 made the structures and vibrations, from starts that learned potentials proposed, and r²SCAN+rVV10, optB88-vdW and RPBE are single points on those structures. optB88-vdW is close kin to rev-vdW-DF2, so their agreement shows little, and RPBE has no dispersion, so it binds large fragments too weakly. A star marks what is adsorbed. Each fragment is alone in its cell on a clean face, where a film that grows is crowded and rough. Energies are electronic, with no zero-point energy unless they say so. The slab is Al32Ru32, with its lowest 32 atoms held, in a cell of 1.01 nm² by 22.5 Å, with a dipole correction. Its k-mesh is 2×2 shifted for structures and 3×3 for energies, which are extrapolated from a Gaussian smearing of 0.2 eV. Each energy had a search for lower electronic states. rev-vdW-DF2's also tested for a magnet, and the other methods have spin only where it found one. Wavenumbers are with the slab held still, so by the reduced mass the stretch of a bond to one of its atoms is too low, by up to about half where that atom is much the lighter. Reactants and products are each at their lowest found, and apart, from runs that aren't among those timed here. For a metal complex that any cycle doses, a whole silane, H2, O2, O3 and N2O, that is only among the forms in which it lands from the gas. Free molecules and solids were relaxed in rev-vdW-DF2 too, in cells and meshes of their own, and each method has one cutoff for them and the slab. Atoms count as bonded within 1.22 times the sum of their covalent radii plus 0.1 Å, and hollows of different stacking aren't told apart.", "search": "The learned potential PET-MAD began 18 scans and 40 guesses with the bonds half made, and refined the lowest, which it also tried at 24 other places. Another learned potential climbed from 32 copies of the lowest tops. DFT tried 3 of the lowest paths, and a lower one may exist. Moves between sites and conformers are taken to be faster than the step. One calculator jumped between all these structures, which is the likely cause of any warning on its trajectory's energy.", "known_errors": ["Against 15 barriers of small molecules on Ru, Rh, Ir and NiAl, derived from measurements (three are those of functionals that match molecular beams, one of them RPBE), the mean absolute error was 0.41 eV (46% of the mean size) in rev-vdW-DF2, 0.50 (55%) in r²SCAN+rVV10, 0.35 (39%) in optB88-vdW and 0.16 (18%) in RPBE. On average rev-vdW-DF2 put the 7 from the gas 0.56 eV (77%) too low, the 5 splittings on the surface 0.29 eV (31%) too low and the 3 recombinations 0.28 eV (22%) too high. In rev-vdW-DF2, 29 differences between them of over 0.2 eV (0.87 on average) were 58% off, and 86% had the right sign. So rev-vdW-DF2 missed our pass mark (0.2 eV and 25%, with differences under 50% off and 85% right in sign). RPBE met it. Trends between faces are barely tested. No measured case had a halogen, a precursor or a large ligand, or was on Mo or a silicide.", "In all 26 whole reactions that were checked against tabulated enthalpies (of metal halides, carbonyls and RuO₄), all four methods put the way from the gaseous precursor to the film too far uphill, by a mean 1.6 to 1.9 eV a molecule (47% to 57% of the mean size). Their spread doesn't show this error, and how it's shared among the steps is unknown.", "A random 162 steps were searched again on PET-MAD alone, about three times as hard and from another seed. In rev-vdW-DF2 its top was over 0.1 eV lower (about 14% of a typical barrier) in 24, and that much higher in 11. Only 10 of the lower ones were converged saddles that lead to the products, and those were at most 0.5 eV lower.", "As a test of the program alone, VASP made r²SCAN+rVV10 single points on the same structures for 1099 steps of smaller fragments without spin. Its barriers differed from our DFT code's by a mean 0.004 eV (0.6% of their mean size), and by at most 0.03."], "outcome": "The top is a saddle that was converged on DFT's forces, with a negative curvature along its mode. DFT relaxations from its two sides gave the structures before and after it. Those could stop at 0.05 eV/Å, so either may be a shelf and no true minimum.", "top_above_the_reactants_eV": {"rev-vdW-DF2": 0.51, "r²SCAN+rVV10": 0.47, "optB88-vdW": 0.5, "RPBE": 0.5, "range": "0.04 eV, 8% of their mean size (0.04 eV without RPBE)"}, "top_above_the_free_molecule_eV": {"rev-vdW-DF2": -5.4, "r²SCAN+rVV10": -5.85, "optB88-vdW": -5.35, "RPBE": -3.55, "range": "2.30 eV, 46% of their mean size (0.50 eV without RPBE)", "signs": "agree"}, "reaction_energy_eV": {"rev-vdW-DF2": 0.3, "r²SCAN+rVV10": 0.3, "optB88-vdW": 0.38, "RPBE": 0.44, "range": "0.14 eV, 39% of their mean size (0.08 eV without RPBE)", "signs": "agree"}, "rates": {"about": "By transition-state theory, at kT/h over the highest in free energy of the top and the two sides, with no tunnelling, diffusion or count of equivalent paths. Where two fragments meet, a constant is per site, and is to be multiplied by both coverages. The adsorbate's atoms vibrate harmonically on a rigid slab, with imaginary modes and those under 50 cm⁻¹ raised to that, which understates the entropy of what is loosely bound.", "°C": [200, 300, 400], "forward": {"rev-vdW-DF2_zero_point_change_to_the_top_eV": -0.02, "rev-vdW-DF2_prefactor_over_the_top_at_300_°C_per_s": "7.1e+12", "log10_rate_constant_per_s": {"rev-vdW-DF2": [7.7, 8.6, 9.2], "r²SCAN+rVV10": [8.0, 8.9, 9.5], "optB88-vdW": [7.7, 8.6, 9.3], "RPBE": [7.7, 8.7, 9.3], "range": [0.3, 0.3, 0.3], "range_without_RPBE": [0.3, 0.3, 0.3]}}, "backward": {"rev-vdW-DF2_zero_point_change_to_the_top_eV": 0.01, "rev-vdW-DF2_prefactor_over_the_top_at_300_°C_per_s": "2.2e+12", "log10_rate_constant_per_s": {"rev-vdW-DF2": [10.0, 10.4, 10.7], "r²SCAN+rVV10": [10.4, 10.8, 11.0], "optB88-vdW": [11.0, 11.2, 11.4], "RPBE": [11.6, 11.7, 11.8], "range": [1.6, 1.3, 1.1], "range_without_RPBE": [1.0, 0.8, 0.7]}}, "from_the_gas": {"about": "Of an ideal gas that is trapped at every collision, and then either leaves or takes this step, on 15 sites a nm².", "collisions_per_site_and_s_at_10_Pa": [5200.0, 4700.0, 4300.0], "log10_chance_per_collision": {"rev-vdW-DF2": [0.0, 0.0, 0.0], "r²SCAN+rVV10": [0.0, 0.0, 0.0], "optB88-vdW": [0.0, 0.0, 0.0], "RPBE": [0.0, 0.0, 0.0], "range": [0.0, 0.0, 0.0], "range_without_RPBE": [0.0, 0.0, 0.0]}}}, "in_rev-vdW-DF2": {"apart": {"RuCl4*": "Ru to 1 Al; Cl to 1 Ru (×4)", "RuCl3*": "Ru to 2 Al and 2 Ru; Cl to 1 Ru; Cl to 2 Ru (×2)", "Cl*": "Cl to 1 Al and 2 Ru"}, "along_the_path": {"before": {"eV_against_the_top_on_the_structures_mesh": -0.49, "parting_Ru1–Cl5_Å": 2.37, "bonded": "Ru to 1 Al and 2 Ru; Cl to 1 Ru (×4)"}, "top": {"eV_against_the_top_on_the_structures_mesh": 0.0, "parting_Ru1–Cl5_Å": 3.01, "bonded": "Ru to 1 Al and 2 Ru; Cl to 1 Ru (×3); Cl to 1 Al and 2 Ru"}, "after": {"eV_against_the_top_on_the_structures_mesh": -0.1, "parting_Ru1–Cl5_Å": 3.77, "bonded": "Ru to 1 Al and 3 Ru; Cl to 1 Ru (×3); Cl to 1 Al and 2 Ru"}}, "at_the_top": {"bonds_to_the_slab_Å": {"Ru1–Al(s)": [2.3], "Ru1–Ru(s)": [3.01, 3.08], "Cl2–Ru(s)": [2.39], "Cl3–Ru(s)": [2.4], "Cl4–Ru(s)": [2.36], "Cl5–Ru(s)": [2.42, 2.72], "Cl5–Al(s)": [2.5]}, "own_bonds_Å": {"Ru1–Cl2": 2.34, "Ru1–Cl3": 2.36, "Ru1–Cl4": 2.33}, "bader_charge_e": -1.74, "bader_charges_e": {"Ru1": 0.14, "Cl2": -0.41, "Cl3": -0.45, "Cl4": -0.42, "Cl5": -0.59}, "work_function_eV": {"clean": 4.91, "with_it": 5.22}, "d_band_centre_of_the_bonded_atoms_when_clean_eV": -0.83, "largest_move_of_a_slab_atom_Å": 0.34, "wavenumbers_cm-1": "104i 40 54 72 106 123 152 185 214 220 226 232 266 290 303", "structure_Å": "Ru1 0.00 0.00 1.95; Cl2 0.19 -2.27 2.52; Cl3 -2.29 -0.06 2.52; Cl4 2.26 0.18 2.49; Cl5 0.29 2.99 1.99; Al(s) -0.20 0.01 -0.34; Ru(s) 2.40 0.01 0.14; Ru(s) 0.56 -2.44 0.16; Ru(s) -2.73 -0.02 0.16; Al(s) 1.59 2.41 -0.06; Ru(s) 0.64 4.89 0.07; Ru(s) -1.06 2.46 0.05"}}, "doubts": ["Some of these results are doubtful; see the notes after them."], "notes_on_the_results": {"doubts": ["Each method takes the free molecule at its own lowest spin, with 0 unpaired electrons in rev-vdW-DF2, but 4 in r²SCAN+rVV10. On the surface they all began from rev-vdW-DF2's spin, so one that favours another may bind it too weakly, by up to several tenths of an eV.", "On PET-MAD the molecule broke as it landed in 12 of 112 tries, so it probably also has a faster way to split than this one."]}, "run_times": ["a search for a fragment's poses with the learned potential PET-MAD (69 atoms): 853 s on 16 vCPUs (Intel Xeon).", "a search for a step's saddles with the learned potential PET-MAD (69 atoms): 282 s on 16 vCPUs (AMD EPYC).", "rev-vdW-DF2 search for a saddle and its ends in our DFT code, with the learned potential PET-MAD choosing the steps (69 atoms): 783 s on 16 vCPUs (AMD EPYC).", "rev-vdW-DF2 relaxation of a slab in our DFT code (64 atoms): 22 s on 16 vCPUs (AMD EPYC).", "rev-vdW-DF2 single point on a slab in our DFT code, with a search for lower electronic states, 3 runs (64 to 69 atoms): 40 to 566 s each on 16 vCPUs (Intel Xeon).", "r²SCAN+rVV10 single point on a slab in our DFT code, with a search for lower electronic states, 2 runs (64 to 69 atoms): 60 to 232 s each on 16 vCPUs (AMD EPYC).", "optB88-vdW single point on a slab in our DFT code, with a search for lower electronic states, 2 runs (64 to 69 atoms): 61 to 117 s each on 16 vCPUs (Intel Xeon).", "RPBE single point on a slab in our DFT code, with a search for lower electronic states, 2 runs (64 to 69 atoms): 22 to 29 s each on 16 vCPUs (Intel Xeon).", "searches for saddles and their ends with a learned potential, and not DFT (69 atoms): 18 s on one shared H100.", "rev-vdW-DF2 force constants of an adsorbate by finite differences in our DFT code (69 atoms): 561 s on 16 vCPUs (AMD EPYC)."]}